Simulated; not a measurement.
{"formula": "Cs2Pa3UO12", "space_group": "R-3m", "property": "band gap", "method": {"name": "HSE06, without phonons or spin–orbit coupling", "program": "dft", "known_error": "In our tests HSE06 and r²SCAN disagreed on which magnets are half-metals, as on Co₂MnSi and Co₂FeSi, and we have no test of one spin's gap against measurement."}, "notes": ["HSE06 exaggerates a metal's splitting of the spins, and can make a half-metal of one that really has no such gap, or no moments.", "The calculation keeps the crystal's symmetry, so it could miss a gap that needs orbitals or charges to order, or atoms to pair.", "The remaining notes are on the crystal's structure and ground state.", "Few compounds of Pa have been made, so a missing competing phase is likelier than usual.", "Without a U, r²SCAN can turn an insulating oxide or halide with moments into a metal.", "r²SCAN can give a metal moments that are too large, or that the real one lacks, and can choose the wrong order."], "caution": "The crystal's structure or ground state is in some doubt; see the notes after the results.", "values": {"band_gap_eV": 0.0, "gap_of_one_spin_eV": 4.09, "sizes_of_the_largest_moments_within_atomic_spheres_μB": {"O": 0.1}}, "structure": {"cell": {"a": 8.013, "c": 19.675}, "sites": [["Cs", "6c", 0, 0, 0.3758], ["Pa", "9d", 0.5, 0, 0.5], ["U", "3a", 0, 0, 0], ["O", "18h", 0.1231, 0.8769, 0.9405], ["O", "18h", 0.1278, 0.8722, 0.1901]], "relaxed_in": "r²SCAN", "starting_structure": "a calculated one from the Alexandria database"}, "ground_state": {"method": "r²SCAN", "program": "dft", "energy_above_hull_meV_per_atom": 70, "band_gap_eV": 0.0, "band_gap_with_spin_orbit_eV": 0.0, "magnetic_order": "ferromagnetic", "kind_of_order_is_decided_in_this_method": false}, "notes_on_the_results": {"notes": ["The bands touch, cross or nearly do, so any gap is under 0.05 eV.", "The band edges aren't followed once the gap has closed, so how far the bands overlap or have crossed is unknown.", "It is a half-metal in HSE06: the majority spin has a gap of 4.09 eV, with the Fermi level about 0.2 eV above the gap's lower edge.", "In r²SCAN it isn't a half-metal.", "The remaining notes are on the crystal's structure and ground state.", "The magnetic order is undecided, since the lowest states are too close to rank with confidence.", "The ground state's Fermi level lies about 0.2 eV below a gap of about 2.2 eV, with 1 hole between them for every 18 atoms.", "Spin–orbit coupling takes the ground state's density of states at the Fermi level from 0.53 to 0.66 per eV per atom."]}, "run_times": {"this_property": ["HSE06 single point with band energies (18 atoms, 50 k-points, bands at 8 k-points, spin-polarised): 8.2 min on 16 vCPUs (Intel Xeon).", "PBEsol+U single point, 2 runs (18 atoms, 2×2×2 k-mesh, spin-polarised): 23 to 27 s each on 4 vCPUs (Intel Xeon).", "HSE06 single point (18 atoms, 50 k-points, spin-polarised): 3.3 min on 16 vCPUs (Intel Xeon).", "Together these used 3.1 vCPU-hours."]}}